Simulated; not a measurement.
{"formula": "KBr", "space_group": "Pm-3m", "property": "Bader charges", "method": {"name": "r²SCAN+rVV10, with Bader's analysis of the density", "program": "our DFT code", "known_error": "In our tests on over 100 crystals, our DFT code's and VASP's mean charges of an element differed by 0.01 e in the median, and by about 0.3 e at most, in perchlorates, where our DFT code's match a calculation with all the electrons."}, "notes": ["A Bader charge is not an oxidation state: in a salt it's usually smaller, and in an alloy it also counts how the atoms share the space.", "Our own script averages the atoms' charges, and gives any maximum of the density on a bond between two like atoms of a non-metal or metalloid to those atoms.", "The remaining notes are on the crystal's structure and ground state.", "A real form can lie above another if it is made at high pressure or temperature. DFT can also misrank two forms, as r²SCAN puts rutile above anatase, and hcp Co above bcc.", "The gap of a halide in r²SCAN+rVV10 is typically 25 to 35% too narrow, by our tests."], "structure": {"cell": {"a": 3.931}, "sites": [["K", "1a", 0, 0, 0], ["Br", "1b", 0.5, 0.5, 0.5]], "relaxed_in": "r²SCAN+rVV10", "starting_structure": "a calculated one from the Materials Project"}, "values": {"mean_charges_e": {"K": 0.84, "Br": -0.84}, "mean_basin_volumes_Å3": {"K": 21.2, "Br": 39.5}}, "ground_state": {"method": "r²SCAN+rVV10", "program": "our DFT code", "energy_above_hull_meV_per_atom": 33, "magnetic_order": "none"}, "notes_on_the_results": {"notes": ["The remaining notes are on the crystal's structure and ground state.", "The crystal lies 33 meV per atom above another structure of this formula, a measured one (COD 9008650) in space group Fm-3m."]}, "run_times": {"this_property": ["Our DFT code, r²SCAN+rVV10 single point with Bader charges (2 atoms, 686 k-points): 3 s on 4 vCPUs (AMD EPYC)."]}}